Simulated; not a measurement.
{"material": "amorphous As₁₃Se₈₇", "family": "infrared chalcogenide glasses", "design": {"base": "Se", "second": "As", "second_percent": 13, "third": null, "third_percent": 0, "fourth": null, "fourth_percent": 0}, "nominal_atomic_percent": {"As": 13.0, "Se": 87.0}, "method": "One cell of this glass, which learned potentials quenched from the melt and DFT then relaxed. One cell's values scatter about the glass's. The melts were cooled under a load, which was chosen to bring six trial glasses near their measured densities. So fast a quench leaves more disorder than a real glass has, and the composition may really crystallise or unmix. VASP then calculated the cells in r²SCAN+rVV10 at one k-point, without spin. A cell counts as relaxed if no force is over 0.15 eV/Å. A learned potential proposes how the ions follow a strain or a field, and directions in which it slides are pinned. That can leave one cell's modulus a fifth too high. The moduli are Voigt's averages, an upper bound. Neighbours are counted within 0.4 Å of the sum of their covalent radii but not across four-membered rings, and their means are over the atoms. The mean bond length averages each kind of bond's median. The formation energy is from the elements' crystals and molecules, whose runs had their own cutoff and k-meshes, with no correction. The electrons' responses are plain r²SCAN's. The spectrum is of independent electrons on a finer mesh, with the empty bands raised by HSE06's shift. Tauc's line is fitted where α is 100,000 to 400,000 per cm. The index is at 1550 nm, from that spectrum alone. The index leaves out the defects' absorption, below the Tauc gap or under 0.25 eV in r²SCAN. A nearly gapless cell's index can be a fifth from the others'.", "check_against_measurements": {"summary": "Against measurements on chalcogenide films and glasses, this method's mean error, and its root-mean-square error in a change, were: density 3% low and 4% (32 cases, and 1 with no value); Young's modulus 14% low and 20% (32 cases); index 7% high and 11% (18 cases); dielectric constant κ 4% high and 24% (8 cases, and 2 with no value); Tauc gap 22% low and 29% (27 cases). Over amorphous materials of all sorts, they were 1% high and 2% for 50 bond lengths, and 1% high and 13% for 53 coordination numbers. Between like materials the Tauc gap did no better than predicting no change. There were too few cases to judge dielectric constant κ. No formation energy or thermal conductivity was compared.", "properties": {"density": {"bar": "met", "least_change_taken_as_resolved": "10%"}, "Young's modulus": {"bar": "missed, with an error in a change of 20%, against a bar of 13% and 44% for predicting no change", "least_change_taken_as_resolved": "22%"}, "refractive index": {"bar": "missed, with an error in a change of 11%, against a bar of 3.5% and 22% for predicting no change", "least_change_taken_as_resolved": "13%"}, "mean bond length": {"bar": "missed, with an error in a change of 2.7% among films, against a bar of 2% and 22% for predicting no change", "least_change_taken_as_resolved": "4%"}, "mean coordination number": {"bar": "missed, with an error in a change of 13% (15% among films), against a bar of 10% and 69% for predicting no change", "least_change_taken_as_resolved": "17%"}}, "failed": {"Tauc gap, between like materials": "an error in a change of 29%, against a bar of 9% and 24% for predicting no change"}}, "atoms_in_the_cell": {"As": 14, "Se": 90}, "density_g_per_cm3": 4.303, "youngs_modulus_gpa": 12.858, "mean_coordination": 2.154, "mean_bond_length_angstrom": 2.382, "formation_energy_ev_per_atom": 0.05, "refractive_index": 2.759, "tauc_gap_ev": 1.569, "bulk_modulus_gpa": 10.402, "shear_modulus_gpa": 4.968, "hse06_gap_between_levels_at_gamma_ev": 0.818, "failures": ["It gave no response to a field. Its ε∞ was very uneven or far too large, as a level in the gap can make it, and is left out."], "structure_from_the_learned_potential": {"cubic_cell_side_angstrom": 14.646, "positions_angstrom": {"As": [[6.689, 3.853, 11.695], [8.032, 3.653, 8.197], [9.065, 4.086, 14.396], [0.558, 12.127, 1.436], [5.042, 1.959, 7.326], [1.141, 0.22, 13.534], [2.861, 10.936, 4.886], [0.41, 8.426, 7.361], [1.103, 6.23, 10.39], [14.219, 5.725, 3.839], [9.648, 7.352, 12.419], [5.83, 11.421, 4.907], [12.651, 8.364, 10.066], [10.396, 4.981, 10.377]], "Se": [[4.232, 12.301, 11.91], [12.922, 5.321, 13.111], [8.34, 1.355, 4.117], [2.076, 12.253, 9.073], [13.131, 11.606, 7.711], [7.893, 10.745, 3.973], [4.581, 9.845, 3.602], [5.049, 5.417, 6.974], [7.715, 8.451, 0.925], [7.891, 3.605, 4.414], [5.185, 13.471, 3.603], [4.681, 2.403, 2.755], [10.727, 8.334, 8.401], [0.214, 3.203, 0.912], [3.141, 5.465, 5.554], [12.684, 14.587, 5.681], [5.289, 6.037, 2.58], [5.406, 14.176, 0.412], [7.551, 2.414, 0.744], [2.447, 2.319, 3.406], [7.579, 6.423, 2.259], [5.98, 7.925, 11.133], [0.844, 9.986, 4.01], [14.584, 14.38, 0.929], [9.1, 12.583, 4.903], [7.314, 12.632, 7.976], [9.125, 1.122, 1.853], [1.948, 2.414, 14.171], [12.952, 12.179, 13.024], [7.395, 11.203, 13.715], [13.042, 3.63, 3.546], [4.303, 7.709, 14.482], [8.761, 12.103, 11.846], [9.65, 2.952, 12.43], [12.442, 11.696, 3.726], [7.382, 5.286, 9.867], [1.554, 8.047, 5.206], [10.19, 2.973, 9.063], [5.472, 0.965, 13.247], [4.461, 9.044, 12.539], [0.305, 8.059, 11.549], [2.341, 6.481, 14.313], [2.324, 3.245, 5.573], [11.045, 8.108, 3.869], [4.271, 14.35, 7.362], [2.305, 14.561, 8.812], [13.995, 10.705, 14.451], [14.286, 14.483, 10.197], [13.939, 1.074, 12.187], [3.212, 7.065, 9.497], [2.243, 11.521, 12.893], [9.921, 4.725, 4.901], [8.678, 14.337, 12.055], [14.193, 1.497, 6.721], [12.895, 10.817, 9.873], [4.356, 4.732, 11.77], [2.404, 9.059, 8.614], [2.743, 11.779, 0.574], [10.559, 12.991, 3.14], [7.455, 12.952, 0.543], [9.842, 8.139, 0.104], [6.818, 1.694, 8.931], [0.096, 6.203, 8.133], [9.602, 12.024, 8.477], [11.474, 8.919, 12.144], [12.832, 3.288, 14.353], [10.728, 6.018, 8.141], [2.856, 13.088, 3.723], [10.965, 4.402, 2.813], [4.553, 4.239, 1.288], [12.619, 6.97, 5.199], [1.147, 7.858, 1.269], [13.521, 1.72, 8.88], [6.207, 10.827, 8.943], [6.671, 6.513, 5.594], [12.816, 4.707, 10.869], [0.836, 11.644, 7.187], [11.068, 12.768, 14.382], [10.435, 14.153, 8.748], [7.658, 7.872, 7.199], [8.129, 8.91, 11.366], [3.182, 3.077, 8.547], [12.188, 9.672, 2.564], [5.698, 9.274, 7.302], [10.585, 0.228, 13.595], [10.615, 0.463, 6.572], [4.071, 14.583, 11.514], [7.197, 5.357, 13.505], [13.807, 6.725, 1.663], [3.245, 2.893, 10.887]]}}, "structure_relaxed_by_dft": {"cubic_cell_side_angstrom": 14.656, "positions_angstrom": {"As": [[6.817, 3.932, 11.809], [8.273, 3.419, 8.386], [9.003, 4.117, 0.076], [0.709, 11.62, 0.999], [5.155, 2.195, 7.317], [1.843, 14.617, 13.854], [3.351, 11.151, 4.441], [0.407, 9.046, 7.368], [0.627, 6.041, 9.891], [14.457, 6.192, 3.661], [9.617, 7.625, 12.334], [6.609, 11.084, 4.367], [12.462, 8.706, 10.009], [10.698, 4.417, 10.832]], "Se": [[4.432, 12.383, 11.628], [13.052, 4.759, 13.405], [8.261, 1.504, 4.36], [2.005, 12.347, 7.867], [12.895, 12.324, 7.792], [8.573, 10.769, 3.003], [4.979, 9.818, 3.197], [5.257, 5.467, 7.329], [7.627, 8.531, 0.85], [8.111, 3.827, 4.422], [5.684, 13.414, 3.968], [4.866, 2.567, 2.857], [10.583, 7.496, 8.936], [0.21, 2.827, 1.336], [3.395, 5.654, 5.822], [12.206, 0.279, 5.997], [5.622, 6.159, 2.861], [4.96, 14.142, 0.175], [7.492, 2.332, 0.863], [2.671, 2.431, 3.573], [7.843, 6.587, 2.311], [5.824, 7.875, 11.266], [1.374, 9.924, 3.78], [0.257, 13.968, 0.904], [9.541, 12.234, 4.693], [6.639, 12.668, 7.881], [9.034, 1.114, 2.094], [1.928, 2.349, 14.441], [12.79, 12.522, 12.993], [7.133, 11.267, 13.749], [13.526, 3.997, 4.148], [3.934, 7.239, 14.579], [8.535, 12.292, 11.913], [9.639, 2.874, 12.828], [12.924, 11.856, 3.506], [7.673, 5.208, 9.914], [1.979, 8.483, 5.583], [10.131, 2.416, 9.603], [5.24, 1.08, 13.2], [4.431, 8.834, 12.924], [13.885, 7.366, 11.392], [1.873, 6.31, 13.936], [2.448, 3.506, 5.706], [11.218, 8.474, 3.709], [4.221, 0.03, 6.814], [2.385, 14.619, 8.371], [13.933, 10.709, 13.787], [0.109, 14.074, 10.376], [0.533, 1.016, 12.139], [2.677, 7.262, 9.736], [2.275, 11.643, 12.27], [10.172, 4.66, 5.145], [8.513, 14.477, 12.39], [13.403, 1.682, 7.523], [13.456, 11.284, 9.719], [4.516, 4.843, 11.767], [1.772, 9.37, 9.357], [2.78, 11.201, 14.566], [11.061, 13.314, 3.322], [7.034, 12.99, 0.573], [9.779, 8.534, 14.632], [6.745, 1.675, 9.068], [14.379, 6.773, 7.791], [8.802, 11.603, 8.097], [11.116, 9.508, 11.836], [12.825, 2.86, 0.171], [11.31, 5.384, 8.471], [3.567, 13.106, 3.014], [11.436, 4.132, 3.144], [4.727, 4.478, 1.471], [12.927, 7.569, 5.009], [0.386, 7.793, 0.429], [12.932, 0.753, 9.587], [5.235, 11.015, 8.73], [7.03, 6.553, 6.175], [12.953, 3.675, 11.33], [0.243, 12.318, 6.368], [10.961, 12.633, 14.531], [10.003, 13.449, 8.821], [7.229, 8.451, 7.494], [7.876, 9.014, 11.351], [3.23, 3.143, 8.618], [12.309, 9.965, 2.254], [5.101, 9.427, 7.009], [10.463, 0.154, 13.938], [10.038, 0.234, 6.885], [4.285, 14.632, 11.196], [7.344, 5.496, 13.572], [13.435, 6.489, 1.505], [3.432, 2.95, 10.942]]}}, "run_times": ["melt and quench on a learned NEP in LAMMPS, and an anneal on PET-MAD-S 1.6, 6 runs (97 to 104 atoms): 634 to 1,070 s each on 4 vCPUs (AMD EPYC, Intel Xeon).", "r²SCAN+rVV10 relaxation in VASP, 6 runs (97 to 104 atoms): 883 to 2,355 s each on 16 vCPUs (AMD EPYC, Intel Xeon).", "r²SCAN response to a field in VASP, 4 runs (97 to 104 atoms): 2,349 to 4,725 s each on 16 vCPUs (AMD EPYC, Intel Xeon).", "r²SCAN+rVV10 force constants in VASP, 4 runs (97 to 104 atoms): 482 to 863 s each on 16 vCPUs (AMD EPYC, Intel Xeon).", "r²SCAN+rVV10 elastic constants in VASP, 6 runs (97 to 104 atoms): 989 to 1,861 s each on 16 vCPUs (AMD EPYC, Intel Xeon).", "HSE06 levels in VASP, 4 runs (97 to 104 atoms): 158 to 245 s each on 16 vCPUs (AMD EPYC).", "r²SCAN optical spectrum in VASP, 4 runs (97 to 104 atoms): 459 to 831 s each on 16 vCPUs (AMD EPYC, Intel Xeon)."]}